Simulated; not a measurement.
{"material": "amorphous Sb₃₆Ge₃₀Te₃₄", "nominal_atomic_percent": {"Ge": 30.0, "Sb": 36.0, "Te": 34.0}, "how_its_cells_were_made": "A learned potential (a NEP) cooled 6 melts of about 100 atoms (starting temperature 1200 K) at 0.7 K/ps, under 0.3 GPa, and another, PET-MAD, annealed them. VASP, in r²SCAN+rVV10 without spin, then relaxed each glass's atoms and volume at 0 K. The melts were cooled under a load, which was chosen to bring six trial glasses near their measured densities. So fast a quench leaves more disorder than a real glass has, and the composition may really crystallise or unmix.", "cell": "Number 3 of 6. One cell's values scatter about the glass's.", "atoms_in_the_cell": {"Ge": 30, "Sb": 36, "Te": 34}, "structure": {"method": "A learned potential's quench, last relaxed in r²SCAN+rVV10 by our DFT code.", "cubic_cell_side_angstrom": 14.798, "positions_angstrom": {"Ge": [[0.37, 5.14, 2.19], [3.03, 4.09, 4.9], [12.51, 11.03, 6.27], [2.43, 9.17, 10.94], [5.32, 0.57, 4.45], [2.8, 2.74, 1.12], [13.4, 11.94, 13.69], [3.11, 1.59, 4.83], [5.54, 0.06, 2.07], [13.78, 11.4, 9.66], [9.23, 10.54, 11.29], [11.05, 8.83, 5.72], [4.92, 1.76, 0.42], [12.15, 1.17, 5.33], [4.66, 7.7, 4.82], [14.12, 4.28, 0.05], [0.99, 14.72, 8.79], [3.03, 12.61, 5.98], [6.53, 3.13, 13.93], [4.84, 13.1, 9.08], [14.75, 3.22, 3.69], [5.36, 13.15, 5.51], [5.71, 4.66, 10.4], [8.99, 4.09, 1.97], [12.38, 2.91, 3.5], [13.01, 4.88, 12.6], [5.33, 12.32, 11.33], [1.61, 1.51, 2.91], [13.47, 14.67, 7.99], [2.38, 0.07, 6.72]], "Sb": [[2.66, 6.82, 7.96], [5.44, 9.43, 13.7], [6.57, 11.82, 0.05], [7.01, 12.6, 7.57], [1.19, 12.66, 10.54], [12.65, 6.61, 5.99], [6.33, 9.39, 6.09], [4.41, 0.87, 8.45], [0.46, 8.37, 12.68], [7.0, 13.79, 12.8], [9.13, 10.61, 0.81], [9.89, 3.28, 8.38], [4.71, 8.81, 8.54], [3.08, 11.23, 8.24], [8.97, 12.01, 3.46], [11.03, 9.26, 3.02], [9.23, 1.35, 3.58], [3.02, 5.16, 10.38], [13.42, 10.92, 3.38], [10.88, 5.07, 4.14], [3.33, 11.11, 12.7], [8.86, 7.29, 8.81], [2.99, 5.06, 2.34], [10.11, 2.67, 11.3], [4.67, 5.54, 6.37], [11.86, 6.69, 1.94], [11.7, 13.17, 2.78], [7.12, 2.36, 5.21], [5.13, 7.2, 2.21], [3.8, 13.08, 0.96], [11.7, 12.67, 8.45], [6.17, 5.78, 14.18], [2.44, 11.19, 3.75], [8.81, 6.4, 0.4], [8.12, 14.23, 1.74], [10.0, 14.27, 5.65]], "Te": [[14.3, 7.36, 3.19], [12.45, 2.33, 0.91], [2.29, 1.76, 10.07], [3.27, 7.07, 12.46], [2.24, 8.63, 5.04], [3.87, 0.03, 13.5], [6.68, 10.12, 10.86], [7.22, 4.51, 8.25], [14.3, 6.41, 10.89], [5.36, 11.3, 3.58], [14.21, 14.28, 5.47], [6.5, 4.07, 2.95], [6.29, 2.32, 11.44], [0.67, 4.16, 6.0], [3.44, 9.1, 1.08], [8.2, 0.42, 7.66], [14.36, 9.75, 7.71], [8.87, 2.34, 14.68], [12.84, 10.1, 11.82], [7.13, 6.44, 11.64], [12.78, 2.42, 7.64], [1.03, 13.97, 2.04], [7.87, 8.36, 2.32], [1.43, 3.17, 13.74], [12.96, 2.47, 11.56], [11.3, 5.8, 8.54], [10.43, 5.37, 12.29], [8.63, 7.46, 5.99], [14.34, 14.02, 12.47], [9.6, 8.69, 13.14], [14.77, 10.66, 0.66], [10.15, 9.89, 8.89], [9.54, 13.13, 11.52], [11.18, 13.01, 14.76]]}}, "density": {"method": "The volume that VASP's r²SCAN+rVV10 gave after the learned potential's quench.", "known_error": "It was about 4% under the measured density in 32 chalcogenide glasses and films.", "g_per_cm3": 5.59}, "thermal_conductivity": {"method": "Calculated by the harmonic theory of Allen and Feldman, in r²SCAN+rVV10 without spin, by our plane-wave PAW DFT code. That relaxed the cell's atoms again at its volume, to 0.003 eV/Å, and found its force constants by perturbation theory, at 300 eV and Γ. They were interpolated to 4×4×4 wavevectors, with the long-ranged forces of the Born charges. A mode's diffusivity sums its couplings to the others by the heat flux, and we gave that sum's delta function a Gaussian's standard deviation of 0.31 meV, which is four spacings of the lower half of the modes. The modes have Bose–Einstein statistics, and the structure is frozen at every temperature. Anharmonicity, the long free paths of sound waves, any electrons' heat and a film's interfaces are left out.", "known_error": "It usually reads low, and it failed its check on changes. For about 35 chalcogenide glasses and films at room temperature, it gave a median of about 0.75 of the measured value, and 0.6 to 1.15 for eight in ten. Most bulk selenides read about 0.7, as did Ge₂Sb₂Te₅, the best-measured film, while one laboratory's films and two Te-rich glasses mostly read high. It followed the changes among bulk Ge–Ga–Se glasses, but among like tellurides it did worse than assuming none. Other temperatures are unchecked, and many such glasses soften or crystallise below 600 K.", "at_300_k_w_per_m_k": 0.149, "along_x_y_and_z_at_300_k_w_per_m_k": [0.143, 0.151, 0.154], "by_temperature_w_per_m_k": {"100 K": 0.139, "150 K": 0.145, "200 K": 0.147, "250 K": 0.148, "300 K": 0.149, "400 K": 0.15, "500 K": 0.15, "600 K": 0.15}}, "dielectric_response": {"method": "Perturbation theory in r²SCAN+rVV10 by our DFT code, on one shifted k-point, with the ions' part from the harmonic modes at Γ. One soft mode can dominate that part in a cell.", "known_error": "These weren't checked against measurements, and defect levels in a quenched cell's gap can inflate them. In 99 chalcogenide cells the electronic constant was a median 6% above that of a method in VASP, and the static one 9%. In this cell, the program warned that the k-points may be too few for this response.", "electronic_dielectric_constant": 21.8, "static_dielectric_constant": 37.2, "mean_born_charges_e": {"Ge": 1.1, "Sb": 1.03, "Te": -2.06}}, "run_times": ["r²SCAN+rVV10 relaxation, perturbation theory with a field and Allen–Feldman sums in our DFT code (100 atoms): 2,628 s on 16 vCPUs (AMD EPYC)."]}